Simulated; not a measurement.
{"formula": "Sr6GaN", "space_group": "C2/m", "property": "relaxed structure and formation energy", "method": {"name": "r²SCAN+rVV10", "program": "dft", "known_error": "On layered crystals in our tests, it missed measured formation enthalpies by 0.08 eV per atom and volumes by 1.9% on average. Its competing phases and elements may have used any of our builds. Put on one zero, their energies agreed within 0.13 meV per atom in nine of ten, but about one magnetic run in fifty ended in another state."}, "notes": ["A learned potential took the relaxation's first steps, and DFT finished it. No distortion of lower symmetry was looked for, except any that an order of spins or orbitals brings, so the crystal may be unstable against one.", "The hull is built from a list of measured and predicted phases of these elements, in the same method. Most of those were relaxed by a learned potential and then loosely by DFT, which in a few left the potential's cell as it was.", "The states at the Fermi level are averaged over about 0.1 eV.", "A label such as Sr1 counts that element's sites, in the structure's order.", "Our list of phases has no other structure of this formula, so none was compared.", "r²SCAN+rVV10 can give a metal moments that are too large, or that the real one lacks, and can choose the wrong order."], "caution": "Some of these results are doubtful; see the notes after them.", "structure": {"cell": {"a": 7.736, "b": 11.959, "c": 6.937, "beta": 104.91}, "sites": [["Sr", "4i", 0.2364, 0, 0.6713], ["Sr", "8j", 0.1647, 0.3466, 0.7484], ["Ga", "2a", 0, 0, 0], ["N", "2d", 0, 0.5, 0.5]], "relaxed_in": "r²SCAN+rVV10", "before_relaxation": {"source": "a calculated one from the Alexandria database", "space_group": "C2/m", "cell": {"a": 7.727, "b": 12.084, "c": 7.044, "beta": 104.27}, "sites": [["Sr", "4i", 0.2363, 0, 0.6776], ["Sr", "8j", 0.1675, 0.3476, 0.7458], ["Ga", "2a", 0, 0, 0], ["N", "2d", 0, 0.5, 0.5]]}}, "values": {"formation_energy_eV_per_atom": -0.316, "energy_above_hull_meV_per_atom": 85, "cohesive_energy_eV_per_atom": 2.75, "band_gap_eV": 0.0, "states_at_fermi_level_per_eV_per_atom": 0.66, "unenhanced_sommerfeld_coefficient_mJ_per_K2_per_mol_of_atoms": 1.55, "density_g_per_cm3": 3.26, "volume_Å3_per_atom": 38.76, "magnetic_order": "ferromagnetic", "kind_of_order_is_decided_in_this_method": false, "net_moment_μB_per_formula_unit": 1.68, "dimensions_of_bonding": 2, "is_polar": false, "nearest_neighbours_Å": {"Sr–N": 2.61, "Sr–Ga": 3.27}, "neighbours": {"Sr1": "1 N at 2.61 Å and 1 Ga at 3.27 Å (N–Sr–Ga 164°)", "Sr2": "1 N at 2.61 Å and 1 Ga at 3.29 Å (N–Sr–Ga 98°)", "Ga": "6 Sr (2 at 3.27 and 4 at 3.29 Å) [octahedron, angles 68 to 112°]", "N": "6 Sr at 2.61 Å [NSr₆ octahedron]"}, "shortest_distances_of_other_pairs_Å": {"Sr–Sr": 3.67}, "lowest_mixture_of_other_formulas": [{"formula": "Sr2N", "space_group": "R-3m", "share_of_atoms": 0.375, "formation_energy_eV_per_atom": -0.724, "structure_is_from": "the Materials Project"}, {"formula": "Sr", "share_of_atoms": 0.357}, {"formula": "Sr8Ga7", "space_group": "P2_13", "share_of_atoms": 0.268, "formation_energy_eV_per_atom": -0.483, "structure_is_from": "the Materials Project"}], "energy_above_that_mixture_meV_per_atom": 85}, "notes_on_the_results": {"notes": ["The strongest bonds, judged by their lengths, form layers, and the shortest contact between those is Sr–Sr at 4.11 Å.", "The formation energy is relative to fcc Sr (ferromagnetic in r²SCAN+rVV10, unlike the real metal; the moments lower that metal by about 8 meV per Sr atom), α-Ga and N₂ molecules.", "The magnetic order is undecided, since a rougher run with opposed spins, which are slight within the atomic spheres, ended near or below parallel spins and wasn't followed up.", "The Sr–Sr contact of 4.11 Å isn't counted as a bond, but is at most 5% longer than the bonds in Sr metal, so the crystal's bonding may well be three-dimensional after all."]}, "run_times": {"relaxation_and_ground_state": ["The learned potential PET-MAD, first guess at the structure, which DFT may not use (8 atoms): 12 s on 4 vCPUs (Intel Xeon).", "r²SCAN+rVV10 single point, 2 runs (8 atoms): 7 s (5×5×5 k-mesh, light settings) and 16 s (30 k-points, spin-polarised) on 4 vCPUs (AMD EPYC).", "r²SCAN+rVV10 single point, 14 runs (spin-polarised): from 15 s (16 atoms, 54 k-points, light settings) to 1.9 min (32 atoms, 40 k-points, light settings) on 16 vCPUs, summing to 6.2 min.", "r²SCAN+rVV10 relaxation, 5 runs (spin-polarised): from 27 s (8 atoms, 128 k-points, 6 steps) to 2.2 min (16 atoms, 72 k-points, 8 steps) on 16 vCPUs (AMD EPYC), summing to 7.0 min.", "r²SCAN+rVV10 single point with band energies (8 atoms, 7×7×7 k-mesh, bands at 216 k-points, spin-polarised): 43 s on 16 vCPUs (AMD EPYC).", "Together these used 3.8 vCPU-hours."]}}